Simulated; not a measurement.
{"formula": "ZnAs2", "space_group": "P2_1/c", "property": "the band gap in LAK, TASK, mTASK or HLE17, semilocal stand-ins for a hybrid", "method": {"name": "a meta-GGA made for gaps, starting from the crystal as relaxed in r²SCAN", "program": "VASP 6.6.1", "settings": {"functional": "HLE17"}, "run_in": "HLE17", "in_general": "Each meta-GGA is self-consistent on the ground state's structure and magnetic order, without spin–orbit coupling. Against measured gaps, our mean signed errors for s–p semiconductors and for insulators over 4.5 eV were: TASK +0.1 and −0.5 eV, mTASK +0.4 and +0.5, LAK −0.2 and −2.4, HLE17 −0.3 and −1.7, and r²SCAN −0.6 and −2.5. All were low for oxides with empty d shells, and TASK averaged −0.7 in oxides and fluorides. VASP gives the levels, and our own scripts find the band edges. Any check in GPAW calls Libxc through a wrapper of our own for LAK and HLE17, and makes some of its PAW files afresh.", "caveats": ["HLE17's authors scaled its exchange and correlation empirically, partly to match semiconductors' measured band gaps, and this crystal may have been among those used."]}, "structure": {"cell": {"a": 9.274, "b": 7.69, "c": 8.015, "beta": 102.48}, "sites": [["Zn", "4e", 0.0817, 0.2493, 0.3946], ["Zn", "4e", 0.3888, 0.6002, 0.2232], ["As", "4e", 0.067, 0.7442, 0.8924], ["As", "4e", 0.2377, 0.5127, 0.4329], ["As", "4e", 0.2434, 0.5082, 0.9364], ["As", "4e", 0.3852, 0.5759, 0.7194]], "relaxed_in": "r²SCAN", "starting_structure": "a measured one from the Crystallography Open Database"}, "values": {"band_gap_in_HLE17_in_eV": 0.66, "excess_of_the_least_direct_gap_over_the_band_gap_in_HLE17_in_eV": 0}, "notes_on_the_results": {"notes": ["Band gap in HLE17, by VASP, on the structure that r²SCAN gave: 0.66 eV, direct, at Γ.", "Band gap in r²SCAN itself, by our DFT code in the ground state: 0.52 eV, direct, at Γ."]}, "run_times": {"this_calculation": ["VASP, HLE17 ground state and band-edge search (24 atoms, 36 k-points): 23 min on 16 vCPUs (AMD EPYC)."]}}